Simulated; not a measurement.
{"material": "amorphous SiO₂/largely crystalline HfO₂ with an oxide layer of 75% Ti and 25% Te", "family": "dipole layers between amorphous silica and largely crystalline hafnia", "design": {"dopant": "Ti", "codopant": "Te", "share": 25}, "added_cations_1e14_per_cm2": {"Te": 1.81, "Ti": 5.44}, "method": "Learned potentials made this structure. NEP89 quenched the two films, and PET-MAD relaxed them, and then, with every mass set to 25 u, melted the middle of the stack at 5000 K, held it at 3200 K for 4.5 ps, cooled it to 1400 K in 9 ps and then to 100 K, and relaxed it. r²SCAN at 500 eV (PAW, Γ point, dipole correction) then relaxed it for up to 12 steps, towards 0.12 eV/Å. Atoms tagged 0 stayed where the potentials put them, and those tagged 2 moved as one body. The undoped stacks' and crystalline oxides' values were calculated beforehand in the DFT code, with the same PAW files. A threshold shift is the vacuum step of a blank, which is the same stack with a layer of HfO₂, less this stack's.", "check_against_measurements": "This method missed its check: for six elements, differences between mean shifts were 0.32 V off, where 0.25 was allowed and predicting no change gives 0.44. That supports a large change's direction, and not its size. The other quantities are unchecked. No measured shift was compared for Te. Measured with Ti alone, in other stacks: about +0.25 V for 1 nm of its oxide (Maeng et al., Applied Physics Letters 96, 082905, 2010).", "limits": "There is no silicon channel, gate metal or fixed charge, and the layer was put at the interface by hand. The potentials have no explicit long-range electrostatics. PET-MAD's energies favour large dipoles more than r²SCAN's do, so it probably exaggerates differences between layers. The slab's free faces can set its gap. The melt's height is fixed by an assumed volume for each oxide, which the added thickness mostly repeats.", "note": "This is one small glass. Its step scatters from glass to glass by 0.6 to 1.2 V, depending on the layer, so only the mean of many is a prediction. A state's shares are as the DFT code divides it among the atoms, and another division would give other shares.", "zero_of_the_shifts": "The blank only adds HfO₂ to HfO₂, which should shift nothing, yet its vacuum step lies 0.26 ± 0.05 V from that of the stack with no layer, for an unknown cause. So the zero of these shifts is unsure by about that much, and those from the blank were mostly more negative than the measured ones.", "threshold_shift_of_all_cells_V": {"mean": -0.373, "standard_error": 0.063, "cells": 126, "mean_from_the_stack_with_no_layer": -0.104}, "r2SCAN": {"vacuum_step_hafnia_less_silica_eV": -0.645, "slab_gap_eV": 2.356, "highest_filled_state_shares": {"Si": 0.0, "O": 0.95, "Hf": 0.04, "Ti": 0.0, "Te": 0.0}, "lowest_empty_state_shares": {"Si": 0.0, "O": 0.18, "Hf": 0.01, "Ti": 0.79, "Te": 0.01}, "threshold_shift_V": -1.196, "largest_force_left_eV_per_angstrom": 0.066, "dopants": {"Te": {"effective_coordination_number": 3.86, "oxygen_bond_angstrom": 1.986, "share_of_its_oxygens_on_Si": 0.5, "share_of_its_oxygens_on_Hf": 0.5}, "Ti": {"effective_coordination_number": 4.12, "oxygen_bond_angstrom": 1.877, "share_of_its_oxygens_on_Si": 0.14, "share_of_its_oxygens_on_Hf": 0.77}}, "Si_O_Si_bridges": 41, "oxygens_on_one_Si": 14, "O_O_bonds": 0}, "structure_from_the_learned_potentials": {"cell_angstrom": [10.5, 10.5, 29.0], "elements": "Si O O O O Si Si O O O Si O Si O O Si Si O Si Si O O O O O O O Si O O Si O O O O O O O Si O Si Si O O Si O Si O O O O Si O O O O Si O O O Si O O Si O O Si O O Si Si Si O O O O Hf O O Hf Hf O O O O O Hf O O O O O Hf O O O Hf O O O O O O Hf O O Hf Hf Hf O O O O O Hf O O Hf Hf Hf O O Hf O O Hf O O O O Hf Hf O O Hf O Hf O Hf Hf O Hf Hf O Ti Ti O O O Te O O O Ti Ti O O O O O O O Te O Ti Ti O O", "tags": "111110100100100011010101010011010011110010011010100100100001111001011011112111211211121112121122212211112122121221111112222221212122112222122222111111111111111111111111", "positions_angstrom": [[0.617, 6.322, 19.127], [2.848, 10.295, 11.621], [2.076, 10.135, 14.313], [10.391, 5.735, 16.005], [9.986, 8.327, 14.238], [1.683, 9.349, 5.748], [9.137, 6.892, 9.413], [3.358, 4.165, 8.343], [4.925, 0.256, 5.505], [5.932, 6.92, 11.235], [9.61, 0.079, 5.932], [5.833, 0.377, 7.972], [2.733, 1.386, 11.165], [0.012, 7.313, 8.624], [5.95, 8.423, 5.176], [5.747, 9.278, 8.242], [8.526, 2.208, 9.803], [3.562, 5.632, 11.987], [7.364, 8.308, 6.02], [6.646, 3.4, 11.698], [2.105, 6.207, 7.591], [4.7, 6.502, 14.657], [8.967, 1.576, 5.754], [0.271, 4.529, 12.334], [4.511, 8.769, 7.297], [5.803, 9.055, 9.845], [7.072, 8.589, 7.603], [4.584, 9.181, 5.702], [9.267, 0.864, 10.272], [5.596, 4.409, 10.971], [1.116, 0.447, 8.053], [5.226, 5.986, 18.035], [8.209, 4.13, 6.444], [3.106, 8.949, 5.024], [8.198, 8.056, 9.978], [3.294, 8.16, 13.217], [8.007, 4.227, 12.176], [7.123, 2.338, 10.578], [8.014, 2.541, 6.676], [8.266, 6.064, 8.344], [9.412, 4.527, 11.386], [0.682, 6.831, 7.219], [0.907, 7.991, 6.141], [1.115, 1.625, 11.265], [6.819, 8.23, 10.839], [1.533, 2.036, 8.038], [4.606, 1.814, 13.4], [8.243, 2.182, 8.248], [1.619, 5.202, 10.102], [2.145, 10.183, 7.06], [6.48, 2.259, 6.268], [0.217, 0.36, 10.761], [10.131, 0.107, 7.489], [10.202, 5.732, 6.563], [5.983, 2.543, 12.894], [7.892, 6.78, 5.851], [8.597, 5.654, 6.795], [3.987, 2.076, 7.078], [8.492, 9.428, 5.612], [9.459, 6.027, 10.753], [3.167, 9.806, 13.153], [4.002, 6.248, 9.544], [9.481, 3.472, 10.169], [5.31, 1.259, 6.709], [0.48, 10.253, 5.054], [3.376, 1.835, 9.73], [3.064, 2.584, 8.276], [1.097, 10.288, 9.517], [3.475, 2.251, 12.304], [2.675, 5.5, 8.911], [4.792, 5.818, 10.911], [3.209, 6.94, 14.345], [2.604, 3.198, 19.528], [6.983, 7.107, 15.674], [1.992, 9.43, 22.162], [1.373, 3.25, 16.255], [7.02, 9.547, 18.395], [10.41, 9.686, 11.819], [8.991, 9.43, 22.16], [0.39, 9.545, 18.616], [5.328, 1.941, 16.485], [3.742, 9.104, 23.974], [3.401, 1.138, 17.029], [2.076, 9.476, 17.488], [0.23, 0.201, 20.362], [1.988, 1.458, 21.96], [0.925, 8.937, 15.525], [9.602, 6.062, 18.534], [5.589, 0.607, 18.232], [5.491, 4.179, 22.16], [2.134, 5.685, 13.976], [8.992, 4.182, 22.164], [5.746, 6.763, 19.797], [3.604, 4.83, 16.482], [3.741, 1.411, 23.914], [0.24, 6.664, 23.925], [3.743, 0.043, 22.444], [5.05, 3.1, 18.423], [7.242, 6.662, 23.92], [1.993, 4.182, 22.159], [7.534, 1.702, 17.157], [7.466, 7.64, 18.534], [6.299, 3.617, 15.881], [5.683, 1.834, 19.888], [0.244, 3.852, 23.973], [10.237, 8.308, 17.086], [5.491, 7.958, 23.55], [0.24, 0.045, 22.445], [8.968, 4.499, 19.79], [7.24, 3.852, 23.976], [0.868, 7.852, 19.527], [0.241, 9.106, 23.973], [8.989, 1.458, 21.964], [3.675, 0.514, 20.068], [3.867, 9.967, 18.342], [7.26, 5.472, 20.311], [7.713, 5.187, 17.064], [8.974, 1.431, 19.762], [5.655, 5.52, 16.148], [8.991, 7.958, 23.551], [8.993, 6.71, 21.966], [3.743, 6.662, 23.922], [5.491, 2.707, 23.55], [5.489, 1.457, 21.964], [0.241, 1.412, 23.917], [3.622, 4.625, 18.516], [7.24, 9.104, 23.975], [0.331, 5.301, 20.365], [5.489, 6.705, 21.966], [4.214, 2.301, 14.855], [8.992, 2.707, 23.549], [1.99, 7.959, 23.554], [4.06, 5.605, 20.227], [7.453, 2.798, 20.096], [0.242, 5.297, 22.451], [5.492, 9.429, 22.158], [3.742, 5.296, 22.449], [7.242, 1.411, 23.921], [8.659, 6.984, 16.902], [7.242, 5.294, 22.448], [1.99, 6.71, 21.969], [1.992, 2.707, 23.546], [7.243, 0.045, 22.447], [3.741, 3.853, 23.974], [8.14, 3.402, 16.701], [8.613, 0.836, 15.674], [5.246, 9.026, 16.847], [10.429, 2.808, 20.355], [4.566, 0.137, 13.419], [1.608, 5.921, 11.98], [8.999, 2.566, 15.331], [7.162, 0.25, 20.221], [8.967, 10.291, 18.51], [1.524, 5.148, 16.097], [9.078, 9.291, 12.986], [5.194, 8.684, 19.358], [1.717, 5.649, 18.086], [0.069, 0.381, 16.044], [9.178, 3.198, 18.28], [7.857, 9.349, 16.382], [2.31, 7.446, 15.614], [1.021, 1.26, 18.346], [6.266, 9.066, 15.241], [8.643, 0.219, 13.936], [1.596, 1.508, 16.633], [1.524, 1.972, 20.102], [7.412, 8.834, 12.227], [6.391, 0.58, 15.345]]}, "structure_after_r2SCAN": {"cell_angstrom": [10.5, 10.5, 29.0], "elements": "Si O O O O Si Si O O O Si O Si O O Si Si O Si Si O O O O O O O Si O O Si O O O O O O O Si O Si Si O O Si O Si O O O O Si O O O O Si O O O Si O O Si O O Si O O Si Si Si O O O O Hf O O Hf Hf O O O O O Hf O O O O O Hf O O O Hf O O O O O O Hf O O Hf Hf Hf O O O O O Hf O O Hf Hf Hf O O Hf O O Hf O O O O Hf Hf O O Hf O Hf O Hf Hf O Hf Hf O Ti Ti O O O Te O O O Ti Ti O O O O O O O Te O Ti Ti O O", "tags": "111110100100100011010101010011010011110010011010100100100001111001011011112111211211121112121122212211112122121221111112222221212122112222122222111111111111111111111111", "positions_angstrom": [[0.535, 7.089, 19.16], [2.874, 10.587, 11.633], [1.963, 10.578, 14.277], [10.318, 6.46, 16.063], [9.818, 8.868, 14.452], [1.683, 9.349, 5.748], [9.123, 6.925, 9.408], [3.358, 4.165, 8.343], [4.925, 0.256, 5.505], [5.912, 7.072, 11.309], [9.61, 0.079, 5.932], [5.833, 0.377, 7.972], [2.72, 1.646, 11.166], [0.012, 7.313, 8.624], [5.95, 8.423, 5.176], [5.747, 9.278, 8.242], [8.531, 2.302, 9.804], [3.559, 5.795, 12.025], [7.364, 8.308, 6.02], [6.678, 3.57, 11.681], [2.105, 6.207, 7.591], [4.631, 7.063, 14.661], [8.967, 1.576, 5.754], [0.335, 4.679, 12.359], [4.511, 8.769, 7.297], [5.811, 9.111, 9.845], [7.072, 8.589, 7.603], [4.584, 9.181, 5.702], [9.254, 0.954, 10.296], [5.63, 4.577, 10.962], [1.116, 0.447, 8.053], [5.187, 6.731, 18.069], [8.209, 4.13, 6.444], [3.106, 8.949, 5.024], [8.187, 8.082, 9.997], [3.188, 8.562, 13.204], [8.061, 4.34, 12.171], [7.129, 2.486, 10.57], [8.014, 2.541, 6.676], [8.266, 6.064, 8.344], [9.478, 4.612, 11.395], [0.682, 6.831, 7.219], [0.907, 7.991, 6.141], [1.098, 1.828, 11.182], [6.837, 8.35, 10.879], [1.533, 2.036, 8.038], [4.533, 2.217, 13.42], [8.243, 2.182, 8.248], [1.648, 5.244, 10.129], [2.145, 10.183, 7.06], [6.48, 2.259, 6.268], [0.228, 0.504, 10.777], [10.131, 0.107, 7.489], [10.202, 5.732, 6.563], [5.964, 2.772, 12.876], [7.892, 6.78, 5.851], [8.597, 5.654, 6.795], [3.987, 2.076, 7.078], [8.492, 9.428, 5.612], [9.501, 6.094, 10.744], [3.088, 10.188, 13.189], [3.995, 6.29, 9.541], [9.514, 3.548, 10.175], [5.31, 1.259, 6.709], [0.48, 10.253, 5.054], [3.418, 1.925, 9.732], [3.064, 2.584, 8.276], [1.073, 10.344, 9.547], [3.411, 2.582, 12.28], [2.675, 5.5, 8.911], [4.789, 5.96, 10.932], [3.114, 7.412, 14.37], [2.565, 3.973, 19.564], [6.858, 7.858, 15.756], [1.937, 10.285, 22.189], [1.27, 3.971, 16.308], [6.981, 10.338, 18.433], [10.439, 9.943, 11.954], [8.935, 10.285, 22.188], [0.328, 10.304, 18.678], [5.251, 2.653, 16.471], [3.687, 9.958, 24.002], [3.318, 1.882, 17.036], [2.0, 10.182, 17.489], [0.18, 1.002, 20.395], [1.932, 2.312, 21.988], [0.862, 9.541, 15.624], [9.523, 6.825, 18.556], [5.534, 1.368, 18.221], [5.436, 5.033, 22.188], [2.066, 6.152, 13.99], [8.937, 5.036, 22.191], [5.686, 7.556, 19.817], [3.553, 5.518, 16.54], [3.686, 2.266, 23.942], [0.185, 7.518, 23.952], [3.688, 0.897, 22.471], [4.997, 3.86, 18.436], [7.186, 7.516, 23.947], [1.937, 5.036, 22.186], [7.537, 2.38, 17.14], [7.409, 8.424, 18.555], [6.238, 4.3, 15.889], [5.613, 2.606, 19.899], [0.189, 4.707, 24.001], [10.145, 9.05, 17.187], [5.436, 8.812, 23.578], [0.185, 0.899, 22.472], [8.884, 5.27, 19.816], [7.185, 4.707, 24.003], [0.807, 8.612, 19.57], [0.185, 9.96, 24.001], [8.934, 2.313, 21.991], [3.641, 1.304, 20.069], [3.806, 10.731, 18.343], [7.204, 6.284, 20.334], [7.668, 5.899, 17.017], [8.917, 2.223, 19.785], [5.607, 6.207, 16.194], [8.935, 8.813, 23.578], [8.937, 7.564, 21.994], [3.687, 7.516, 23.95], [5.435, 3.561, 23.577], [5.434, 2.312, 21.991], [0.186, 2.266, 23.944], [3.574, 5.401, 18.566], [7.184, 9.958, 24.002], [0.249, 6.084, 20.397], [5.434, 7.56, 21.994], [4.147, 2.884, 14.804], [8.936, 3.561, 23.577], [1.935, 8.814, 23.581], [3.998, 6.424, 20.256], [7.394, 3.592, 20.091], [0.186, 6.151, 22.478], [5.437, 10.283, 22.186], [3.687, 6.15, 22.476], [7.187, 2.265, 23.948], [8.577, 7.734, 16.926], [7.186, 6.148, 22.476], [1.935, 7.564, 21.997], [1.936, 3.561, 23.574], [7.187, 0.899, 22.474], [3.686, 4.707, 24.001], [8.105, 4.093, 16.689], [8.559, 1.52, 15.61], [5.086, 9.798, 16.781], [10.373, 3.6, 20.347], [4.45, 0.547, 13.552], [1.631, 6.095, 11.954], [8.942, 3.246, 15.28], [7.096, 1.056, 20.24], [8.922, 11.047, 18.576], [1.435, 5.868, 16.174], [9.005, 9.716, 13.073], [5.144, 9.477, 19.349], [1.646, 6.408, 18.13], [0.021, 1.071, 16.022], [9.112, 3.966, 18.274], [7.77, 10.098, 16.418], [2.19, 7.952, 15.623], [0.964, 1.998, 18.372], [6.198, 9.789, 15.261], [8.551, 0.733, 13.899], [1.505, 2.238, 16.659], [1.462, 2.758, 20.124], [7.438, 9.074, 12.207], [6.337, 1.306, 15.32]]}, "run_times": ["melt and quench of 2 cells with the learned potential PET-MAD, 64 runs (168 atoms): 2,744 to 5,994 s each on 4 vCPUs (AMD EPYC, Intel Xeon).", "r²SCAN relaxation, 128 runs (168 atoms): 97 to 1,153 s each on 16 vCPUs (AMD EPYC, Intel Xeon).", "HSE06 single point, 4 runs (168 atoms): 422 to 689 s each on 16 vCPUs (AMD EPYC, Intel Xeon)."]}